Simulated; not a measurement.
{"formula": "BaRu2Ga9", "space_group": "P6/mmm", "property": "relaxed structure and formation energy", "method": {"name": "r²SCAN", "program": "dft", "known_error": "On alloys and other crystals with few anions or none in our tests, it missed measured formation enthalpies by 0.05 eV per atom and volumes by 1.5% on average. Its competing phases and elements may have used any of our builds. Put on one zero, their energies agreed within 0.13 meV per atom in nine of ten, but about one magnetic run in fifty ended in another state."}, "notes": ["A learned potential took the relaxation's first steps, and DFT finished it. No distortion of lower symmetry was looked for, except any that an order of spins or orbitals brings, so the crystal may be unstable against one.", "The hull is built from a list of measured and predicted phases of these elements, in the same method. Most of those were relaxed by a learned potential and then loosely by DFT, which in a few left the potential's cell as it was.", "In our tests the cohesive energies of 22 transition metals missed by 0.4 eV per atom on average, and a compound carries its elements' errors in proportion.", "The states at the Fermi level are averaged over about 0.1 eV.", "A label such as Ga1 counts that element's sites, in the structure's order.", "The formation energy is relative to bcc Ba, hcp Ru and α-Ga.", "Our list of phases has no other structure of this formula, so none was compared."], "values": {"formation_energy_eV_per_atom": -0.39, "energy_above_hull_meV_per_atom": 65, "cohesive_energy_eV_per_atom": 3.74, "band_gap_eV": 0.0, "states_at_fermi_level_per_eV_per_atom": 0.34, "unenhanced_sommerfeld_coefficient_mJ_per_K2_per_mol_of_atoms": 0.8, "density_g_per_cm3": 7.06, "volume_Å3_per_atom": 18.96, "magnetic_order": "none", "dimensions_of_bonding": 3, "is_polar": false, "nearest_neighbours_Å": {"Ru–Ga": 2.36, "Ba–Ga": 3.53}, "neighbours": {"Ba": "12 Ga at 3.53 Å and 2 Ba at 3.92 Å", "Ru": "9 Ga (3 at 2.36 and 6 at 2.65 Å) [tricapped trigonal prism]", "Ga1": "2 Ru at 2.36 Å (180° apart) and 8 Ga at 2.90 Å", "Ga2": "2 Ru at 2.65 Å, 8 Ga (4 at 2.90, 2 at 2.94 and 2 at 3.09 Å) and 2 Ba at 3.53 Å"}, "shortest_distances_of_other_pairs_Å": {"Ru–Ru": 3.92}, "lowest_mixture_of_other_formulas": [{"formula": "BaGa4", "space_group": "I4/mmm", "share_of_atoms": 0.417, "formation_energy_eV_per_atom": -0.509, "structure_is_from": "the Materials Project"}, {"formula": "RuGa3", "space_group": "P4_2/mnm", "share_of_atoms": 0.333, "formation_energy_eV_per_atom": -0.398, "structure_is_from": "the Materials Project"}, {"formula": "RuGa2", "space_group": "Fddd", "share_of_atoms": 0.25, "formation_energy_eV_per_atom": -0.439, "structure_is_from": "the Materials Project"}], "energy_above_that_mixture_meV_per_atom": 65}, "structure": {"cell": {"a": 8.189, "c": 3.917}, "sites": [["Ba", "1a", 0, 0, 0], ["Ru", "2c", "1/3", "2/3", 0], ["Ga", "3f", 0.5, 0, 0], ["Ga", "6m", 0.2074, 0.4148, 0.5]], "relaxed_in": "r²SCAN", "before_relaxation": {"source": "a calculated one from the Alexandria database", "space_group": "P6/mmm", "cell": {"a": 8.295, "c": 3.94}, "sites": [["Ba", "1a", 0, 0, 0], ["Ru", "2c", "1/3", "2/3", 0], ["Ga", "3f", 0.5, 0, 0], ["Ga", "6m", 0.207, 0.414, 0.5]]}}, "notes_on_the_results": {"notes": ["No lower state came from starting with parallel or opposed spins."]}, "run_times": {"relaxation_and_ground_state": ["The learned potential PET-MAD, first guess at the structure, which DFT may not use (12 atoms): 18 s on 4 vCPUs (AMD EPYC).", "r²SCAN single point, 8 runs (12 atoms): from 8 s (225 k-points, light settings) to 27 s (225 k-points, spin-polarised, light settings) on 4 vCPUs, summing to 2.0 min.", "r²SCAN single point, 3 runs (24 atoms, spin-polarised, light settings): from 6 s (5×5×5 k-mesh) to 28 s (162 k-points) on 16 vCPUs (AMD EPYC), summing to 45 s.", "r²SCAN relaxation (12 atoms, 250 k-points, 5 steps): 9 s on 16 vCPUs (AMD EPYC).", "r²SCAN single point with band energies (12 atoms, 250 k-points, bands at 108 k-points): 10 s on 16 vCPUs (AMD EPYC).", "Together these used 26 vCPU-minutes."]}}